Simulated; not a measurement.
{"formula": "CaInIrO6", "space_group": "P-31c", "property": "Bader charges", "method": {"name": "r²SCAN, with Bader's analysis of the density", "program": "our DFT code", "known_error": "In our tests on over 100 crystals, our DFT code's and VASP's mean charges of an element differed by 0.01 e in the median, and by about 0.3 e at most, in perchlorates, where our DFT code's match a calculation with all the electrons."}, "notes": ["A Bader charge is not an oxidation state: in a salt it's usually smaller, and in an alloy it also counts how the atoms share the space.", "Our own script averages the atoms' charges, and gives any maximum of the density on a bond between two like atoms of a non-metal or metalloid to those atoms.", "Electrons between the atoms, as in an electride, count as an atom's unless the density has a maximum there.", "The values leave out spin–orbit coupling.", "The remaining notes are on the crystal's structure and ground state.", "Without a U, r²SCAN can turn an insulating oxide or halide with moments into a metal.", "The magnetic orders were compared without spin–orbit coupling, which is strong on Ir, and can change which is lowest.", "r²SCAN can give a metal moments that are too large, or that the real one lacks, and can choose the wrong order."], "caution": "The crystal's structure or ground state is in some doubt; see the notes after the results.", "structure": {"cell": {"a": 5.391, "c": 9.562}, "sites": [["Ca", "2b", 0, 0, 0], ["In", "2c", "1/3", "2/3", 0.25], ["Ir", "2d", "2/3", "1/3", 0.25], ["O", "12i", 0.0361, 0.3825, 0.638]], "relaxed_in": "r²SCAN", "starting_structure": "a calculated one from the Alexandria database"}, "values": {"mean_charges_e": {"Ca": 1.66, "In": 1.98, "Ir": 2.44, "O": -1.01}, "mean_basin_volumes_Å3": {"Ca": 12.3, "In": 12.0, "Ir": 10.1, "O": 14.3}}, "ground_state": {"method": "r²SCAN", "program": "our DFT code", "energy_above_hull_meV_per_atom": 120, "magnetic_order": "ferromagnetic"}, "notes_on_the_results": {"notes": ["The remaining notes are on the crystal's structure and ground state.", "The Ir ions lie on a symmetry axis and, by a rough count from the net moment, may have their d level partly filled. Uniform strains that split it led to no clearly lower state, but no run started from a Jahn–Teller distortion that alternates from ion to ion. So r²SCAN could have missed a gap that needs such a distortion, or an order of the orbitals or charges."]}, "run_times": {"this_property": ["Our DFT code, r²SCAN single point with Bader charges (18 atoms, 600 k-points, spin-polarised): 49 s on 16 vCPUs (AMD EPYC)."]}}